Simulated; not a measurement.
{"formula": "ZrI2Br", "space_group": "Ama2", "property": "band gap", "method": {"name": "HSE06, without phonons or spin–orbit coupling", "program": "dft", "known_error": "We have no test on such magnets, and in our tests on 44 magnetic insulators of 3d metals HSE06 missed the measured gap by 0.7 eV on average."}, "notes": ["Whether the gap is direct is judged in the zone of the magnetic cell, which is twice as large as the crystal's primitive cell and folds its bands.", "Spin–orbit coupling, which is left out, may narrow this gap.", "In our tests on 207 iodides, it took 0.2 eV off the gap in the median, and up to 0.5.", "HSE06 with spin–orbit coupling isn't set up here for magnets.", "The remaining notes are on the crystal's structure and ground state.", "Without a U, r²SCAN+rVV10 can turn an insulating oxide or halide with moments into a metal.", "r²SCAN+rVV10 can give a metal moments that are too large, or that the real one lacks, and can choose the wrong order."], "caution": "The crystal's structure or ground state is in some doubt; see the notes after the results.", "values": {"band_gap_eV": 0.6, "gap_type": "indirect", "least_direct_gap_eV": 0.84, "band_gap_with_spin_orbit_eV": null, "sizes_of_the_largest_moments_within_atomic_spheres_μB": {"Zr": 0.24}}, "structure": {"cell": {"a": 6.42, "b": 7.265, "c": 12.362}, "sites": [["Zr", "4a", 0, 0, 0], ["I", "4b", 0.25, 0.1701, 0.1676], ["I", "4b", 0.25, 0.1663, 0.4945], ["Br", "4b", 0.25, 0.1436, 0.844]], "relaxed_in": "r²SCAN+rVV10", "starting_structure": "a calculated one from the Open Quantum Materials Database"}, "ground_state": {"method": "r²SCAN+rVV10", "program": "dft", "energy_above_hull_meV_per_atom": 10, "band_gap_eV": 0.0, "band_gap_with_spin_orbit_eV": 0.0, "magnetic_order": "antiferromagnetic", "kind_of_order_is_decided_in_this_method": false}, "notes_on_the_results": {"notes": ["The structure was relaxed as a metal's, since r²SCAN+rVV10 leaves it no gap.", "The remaining notes are on the crystal's structure and ground state.", "The magnetic order is undecided, since the lowest states are too close to rank with confidence."]}, "run_times": {"this_property": ["HSE06 single point with band energies, 2 runs (16 atoms, 32 k-points, spin-polarised): 31 s (bands at 1 k-point) and 49 s (bands at 4 k-points) on 32 vCPUs (AMD EPYC)."]}}